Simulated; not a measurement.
{"formula": "Rb7O2Cl3", "space_group": "I4/mmm", "property": "effective masses", "method": {"name": "r²SCAN+rVV10 without spin–orbit coupling or phonons, as the bare bands' conductivity masses, averaged over each edge's carriers at 300 K", "program": "The DFT code and BoltzTraP2 26.3.1"}, "notes": ["A carrier's mass is the harmonic mean over directions.", "The distance to the next band is the least at one k-point, among the states within 0.1 eV of the edge.", "Values are capped at 50 mₑ. A heavier mass is only rough, and the interpolation's noise can make it far too light."], "caution": "Some of these results are doubtful; see the notes after them.", "structure": {"cell": {"a": 5.353, "c": 26.99}, "sites": [["Rb", "2a", 0, 0, 0], ["Rb", "4e", 0, 0, 0.1972], ["Rb", "8g", 0, 0.5, 0.0962], ["O", "4e", 0, 0, 0.1011], ["Cl", "2b", 0, 0, 0.5], ["Cl", "4e", 0, 0, 0.3204]], "relaxed_in": "r²SCAN+rVV10", "starting_structure": "a calculated one from the Alexandria database"}, "values": {"electron_mass_mₑ": 0.47, "electron_masses_by_direction_mₑ": {"in the ab plane": 0.45, "along c": 0.52}, "electron_density_of_states_mass_mₑ": 0.46, "effective_density_of_conduction_states_at_300_K_per_cm3": 7.8e+18, "conduction_bottom_at": "Γ", "distance_to_the_next_conduction_band_eV": 0.87, "hole_mass_mₑ": 1.5, "hole_masses_by_direction_mₑ": {"in the ab plane": 0.97, "along c": "over 50"}, "hole_density_of_states_mass_mₑ": 5.1, "effective_density_of_valence_states_at_300_K_per_cm3": 2.9e+20, "valence_top_at": "Γ", "distance_to_the_next_valence_band_eV": 0.0}, "ground_state": {"method": "r²SCAN+rVV10", "program": "dft", "energy_above_hull_meV_per_atom": 51, "magnetic_order": "none"}, "notes_on_the_results": {"notes": ["Holes, whose edge lies at Γ: 0.97 mₑ in the ab plane and 170 along c, with a harmonic mean of 1.45. Their density-of-states mass, with all bands and valleys, is 5.15 mₑ. Two bands meet at the edge, to within 5 meV.", "The gap of these bands, 0.78 eV, is well under HSE06's with spin–orbit coupling, 1.71, so their edges may be other states than the real ones, or have other shapes.", "The remaining notes are on the crystal's structure and ground state.", "At its size, the gap in r²SCAN+rVV10 is typically 20 to 40% too narrow, by our tests, and can be under half the real one."], "on_the_method": {"known_error": "These bands' gap is far from HSE06's, which our tests don't cover, and a light band's mass can then be off by a factor of two or more."}}, "run_times": {"this_property": ["r²SCAN+rVV10 single point with band energies, 2 runs (12 atoms, 64 k-points): 7 s (bands at 21 k-points) and 10 s (bands at 1 k-point) on 4 vCPUs.", "r²SCAN+rVV10 single point with band energies, 5 runs (12 atoms, 64 k-points): from 6 s (bands at 92 k-points) to 32 s (bands at 320 k-points) on 16 vCPUs, summing to 85 s.", "BoltzTraP2, band interpolation and Boltzmann transport (12 atoms, 6 bands, 506 irreducible k-points): 7 s on 4 vCPUs (Intel Xeon).", "Together these used 24 vCPU-minutes."]}}